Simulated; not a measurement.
{"formula": "OsOBr2", "space_group": "Immm", "property": "band gap", "method": {"name": "HSE06, without phonons or spin–orbit coupling", "program": "dft", "known_error": "In our one test on a magnet of a 4d or 5d metal HSE06's gap was about 2 eV wider than the measured one, and in 44 magnetic insulators of 3d metals it missed by 0.7 eV on average."}, "notes": ["Whether the gap is direct is judged in the zone of the magnetic cell, which is twice as large as the crystal's primitive cell and folds its bands.", "HSE06 with spin–orbit coupling isn't set up here for magnets.", "Spin–orbit coupling, which is left out, may change this gap.", "An atomic sphere holds only a third to three quarters of a 4d or 5d ion's spin.", "The remaining notes are on the crystal's structure and ground state.", "r²SCAN+rVV10 can choose the wrong magnetic order, or give one to a crystal that really has none."], "caution": "The crystal's structure or ground state is in some doubt; see the notes after the results.", "structure": {"cell": {"a": 3.701, "b": 3.767, "c": 11.91}, "sites": [["Os", "2a", 0, 0, 0], ["O", "2b", 0, 0.5, 0.5], ["Br", "4j", 0.5, 0, 0.3577]], "relaxed_in": "r²SCAN+rVV10", "starting_structure": "a calculated one from the Open Quantum Materials Database"}, "values": {"band_gap_eV": 1.7, "gap_type": "indirect", "least_direct_gap_eV": 1.76, "band_gap_with_spin_orbit_eV": null, "sizes_of_the_largest_moments_within_atomic_spheres_μB": {"Os": 0.57}}, "ground_state": {"method": "r²SCAN+rVV10", "program": "dft", "energy_above_hull_meV_per_atom": 0, "band_gap_eV": 0.49, "magnetic_order": "antiferromagnetic"}, "notes_on_the_results": {"notes": ["The remaining notes are on the crystal's structure and ground state.", "The crystal's relaxation began in space group C2/m with 4 atoms in the primitive cell, and ended within 0.03 Å of the higher symmetry of space group Immm.", "The ground state leaves out spin–orbit coupling, which is strong on Os, and can change or remove the moments, and with them the order and any gap.", "By the formula's charges, its Os has four 5d electrons, and in an octahedron spin–orbit coupling usually leaves such an ion with no moment (J = 0). So the real crystal may well have no moments on Os, and no order of them. In our tests K₂OsBr₆ and Ba₂YIrO₆ kept their moments even with the coupling, though both are really non-magnetic (Warzanowski et al., doi:10.1103/PhysRevB.108.125120, 2023; and Hammerath et al., arXiv:1707.06027, 2017)."]}, "run_times": {"this_property": ["HSE06 single point with band energies (8 atoms, 60 k-points, bands at 7 k-points, spin-polarised): 26 s on 16 vCPUs (Intel Xeon)."]}}